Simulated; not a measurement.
{"formula": "TaB3", "space_group": "C2/m", "property": "orbital make-up of the electronic states", "method": {"name": "r²SCAN, with Löwdin's projections of the states", "program": "our DFT code", "known_error": "In our tests on 61 crystals, our DFT code and VASP agreed within 0.05 eV on a centre and 1 point on a share nine times in ten, but another choice of orbitals often changes a share by 10 to 60% of itself, and typically moves a centre by 0.1 eV, or by 0.3 for an early metal's d and 0.7 for a metal's p."}, "notes": ["Our DFT code projects the states on free atoms' orbitals, made orthogonal by Löwdin's method, and our own script averages over energy, so counts and shares are approximate.", "A shell's centre is the mean energy of the middle 80% of its filled states, over all its element's atoms, and its marks are the means around their 10% and 90% points. Its count includes its share of the bonds, so a formally empty shell has one too.", "Energies are from the Fermi level, and states are counted down to −17 eV. A shell may have gaps between its marks, so its centre is a mean and needn't be a level. Weight in a distant band can pull a mark far out, and the centre too.", "Densities of states are of both spins, and are converged to about 5%, except beside narrow peaks and in dips. Those at the Fermi level are averaged over about 0.1 eV, so beside a steep edge they take in its tail.", "The rest of the states lies in shells that aren't named, such as most elements' outer s, or in no orbital, as between the atoms. Most metals' empty p shells aren't projected on, so their neighbours' counts and shares take in part of that weight.", "These states are calculated without spin–orbit coupling, which would split Ta 5d."], "structure": {"cell": {"a": 3.079, "b": 5.312, "c": 8.396, "beta": 93.89}, "sites": [["Ta", "4i", 0.0365, 0, 0.1965], ["B", "4g", 0, 0.3339, 0], ["B", "8j", 0.0853, 0.3286, 0.3985]], "relaxed_in": "r²SCAN", "starting_structure": "a calculated one from the Open Quantum Materials Database"}, "values": {"filled_shells": {"Ta 5d": {"electrons_per_atom": 3.9, "centre_eV": -4.74, "lower_mark_eV": -10.1, "upper_mark_eV": -0.8}, "B 2p": {"electrons_per_atom": 2.5, "centre_eV": -6.51, "lower_mark_eV": -11.8, "upper_mark_eV": -2.7}}, "states_at_the_fermi_level_per_eV_per_atom": 0.19, "mean_states_per_eV_per_atom_in_ranges_from_the_fermi_level": {"−1.5 to 0 eV": 0.18, "−0.3 to 0 eV": 0.18, "0 to 0.3 eV": 0.22, "0 to 1.5 eV": 0.26}, "shares_at_the_fermi_level_percent": {"Ta 5d": 64, "B 2p": 31, "the rest": 5}, "states_at_the_fermi_level_per_eV_per_atom_of_its_element": {"Ta 5d": 0.5, "B 2p": 0.08}}, "ground_state": {"method": "r²SCAN", "program": "our DFT code", "energy_above_hull_meV_per_atom": 130, "magnetic_order": "none"}, "notes_on_the_results": {"notes": ["Within 1.5 eV of the Fermi level the density of states, per eV and atom and averaged over about 0.1 eV, is highest (0.31) at +1.20 eV. Within 1.5 eV of the Fermi level it is lowest (0.063) at the lower end of that range."]}, "run_times": {"this_property": ["Our DFT code, r²SCAN single point with density of states (8 atoms, 845 k-points, 5,000-point k-mesh for the density of states): 16 s on 16 vCPUs (AMD EPYC)."]}}